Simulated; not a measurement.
{"formula": "BaRuZn2Ga", "space_group": "P4/mmm", "property": "surface energy and work function", "of": {"face": "(0 0 1)", "terminations": ["BaGa, with RuZn2 at 2.39 Å beneath it as cut", "RuZn2, with BaGa at 2.39 Å beneath it as cut"]}, "method": {"name": "r²SCAN on a slab", "program": "dft", "known_error": "In our r²SCAN tests, work functions were 0.2 eV too low on average and up to 0.7 (37 faces of 16 crystals), and five elements' mean surface energies within 21% of measurement; compounds' are untested."}, "notes": ["The surface stress is rough: in our test on one face of a metal, it went from 0.8 to 1.9 N/m with the mesh and the thickness.", "The cut breaks 16.6 Ba–Zn (3.42 Å) and 4.2 Ru–Ga (2.39 Å) bonds per nm², for the two new faces together.", "The slab's two sides differ, so its energy and stress are their means, and any pair of numbers is in the order of the terminations.", "The slab is bare and stoichiometric. A learned potential (PET-OMat) chose its cut and starting positions, from which r²SCAN relaxed it, with its middle held. A reconstruction may have been missed, and no other thickness was tried."], "values": {"mean_surface_energy_J_per_m2": 1.11, "work_function_eV": [2.92, 4.21], "mean_tensile_surface_stress_averaged_over_directions_N_per_m": 0.7, "outer_atoms_move_out_from_slab_middle_A": [{"Ba": 0.04, "Ga": -0.07}, {"Ru": -0.12, "Zn": 0.13}]}, "structure": {"cell": {"a": 4.905, "c": 4.776}, "sites": [["Ba", "1a", 0, 0, 0], ["Ru", "1d", 0.5, 0.5, 0.5], ["Zn", "2e", 0, 0.5, 0.5], ["Ga", "1c", 0.5, 0.5, 0]], "relaxed_in": "r²SCAN", "starting_structure": "a calculated one from the Open Quantum Materials Database", "slab": {"atoms": 15, "thickness_A": 14.3, "surface_cell": {"a": 4.91, "b": 4.91, "gamma": 90.0}}}, "ground_state": {"method": "r²SCAN", "program": "dft", "energy_above_hull_meV_per_atom": 0, "magnetic_order": "none"}, "notes_on_the_results": {"notes": ["Another cut of this face gives 1.2 J/m²."]}, "run_times": {"this_property": ["The learned potential PET-OMat, first guess at the structure, which DFT may not use (5 atoms): 13 s on 4 vCPUs (AMD EPYC).", "The learned potential PET-OMat, screening and relaxations of candidate slabs, 3 runs (at most 112 atoms): from 51 s (1 face) to 3.2 min (12 faces) on 16 vCPUs, summing to 4.9 min.", "r²SCAN relaxation in a fixed cell, 6 runs (cell with vacuum): from 14 s (15 atoms, 64 k-points, 4 steps) to 2.1 min (40 atoms, 24 k-points, 6 steps) on 16 vCPUs, summing to 4.9 min.", "r²SCAN single point, 8 runs: from 9 s (10 atoms, 896 k-points) to 86 s (30 atoms, 64 k-points, cell with vacuum) on 16 vCPUs, summing to 5.5 min.", "r²SCAN single point, 4 runs: from 13 s (5 atoms, 2,016 k-points) to 31 s (15 atoms, 144 k-points, cell with vacuum) on 4 vCPUs (AMD EPYC), summing to 86 s.", "Together these used 4.2 vCPU-hours.", "These runs were for 6 cuts of its faces together."]}}